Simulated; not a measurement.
{"formula": "In2Te5", "space_group": "C2/m", "property": "orbital make-up of the electronic states", "method": {"name": "r²SCAN+rVV10, with Löwdin's projections of the states", "program": "our DFT code", "known_error": "In our tests on 61 crystals, our DFT code and VASP agreed within 0.05 eV on a centre and 1 point on a share nine times in ten, but another choice of orbitals often changes a share by 10 to 60% of itself, and typically moves a centre by 0.1 eV, or by 0.3 for an early metal's d and 0.7 for a metal's p."}, "notes": ["Our DFT code projects the states on free atoms' orbitals, made orthogonal by Löwdin's method, and our own script averages over energy, so counts and shares are approximate.", "A shell's centre is the mean energy of the middle 80% of its filled states, over all its element's atoms, and its marks are the means around their 10% and 90% points. Its count includes its share of the bonds, so a formally empty shell has one too.", "Energies are from the valence-band top, and states are counted down to −17 eV. A shell may have gaps between its marks, so its centre is a mean and needn't be a level. Weight in a distant band can pull a mark far out, and the centre too.", "The shares of the highest filled and the lowest empty state are means over any states that are degenerate with them. Those within 0.3 eV can differ, since a flatter band nearby can outweigh that state.", "The rest of the states lies in shells that aren't named, such as most elements' outer s, or in no orbital, as between the atoms.", "These states are calculated without spin–orbit coupling, which would split In 5p and Te 5p.", "The remaining notes are on the crystal's structure and ground state.", "Without spin–orbit coupling, a narrow gap in r²SCAN+rVV10 of a compound of Sb, Te, Hg or Tl can be too wide as well as too narrow."], "structure": {"cell": {"a": 13.619, "b": 4.325, "c": 9.984, "beta": 124.38}, "sites": [["In", "4i", 0.3837, 0, 0.6017], ["Te", "2a", 0, 0, 0], ["Te", "4i", 0.1795, 0, 0.6185], ["Te", "4i", 0.3996, 0, 0.1051]], "relaxed_in": "r²SCAN+rVV10", "starting_structure": "a calculated one from the Alexandria database"}, "values": {"filled_shells": {"In 5s": {"electrons_per_atom": 1.1, "centre_eV": -5.87, "lower_mark_eV": -11.2, "upper_mark_eV": -3.3}, "In 5p": {"electrons_per_atom": 1.7, "centre_eV": null, "lower_mark_eV": null, "upper_mark_eV": -1.4}, "Te 5s": {"electrons_per_atom": 1.8, "centre_eV": -10.77, "lower_mark_eV": -12.3, "upper_mark_eV": -6.2}, "Te 5p": {"electrons_per_atom": 4.2, "centre_eV": -2.4, "lower_mark_eV": -5.1, "upper_mark_eV": -0.6}}, "shares_within_0.3_eV_of_the_valence_band_top_percent": {"Te 5p": 89, "Te 5s": 6, "In 5p": 2, "In 5s": 1, "the rest": 2}, "shares_within_0.3_eV_of_the_conduction_band_bottom_percent": {"Te 5p": 48, "In 5s": 38, "In 5p": 8, "Te 5s": 2, "the rest": 4}, "shares_of_the_highest_filled_state_percent": {"Te 5p": 89, "Te 5s": 9, "the rest": 2}, "shares_of_the_lowest_empty_state_percent": {"Te 5p": 46, "In 5s": 43, "In 5p": 6, "Te 5s": 1, "the rest": 4}}, "ground_state": {"method": "r²SCAN+rVV10", "program": "our DFT code", "energy_above_hull_meV_per_atom": 0, "magnetic_order": "none"}, "notes_on_the_results": {"notes": ["Part of In 5p lies far down, among the s bands, which pull its lower mark down to −11.4 eV, and can pull its centre too, which comes out at −4.73 eV, so neither is given as a value."]}, "run_times": {"this_property": ["Our DFT code, r²SCAN+rVV10 single point with density of states (7 atoms, 8×8×8 k-mesh, 14×14×14 k-mesh for the density of states): 40 s on 16 vCPUs (AMD EPYC)."]}}